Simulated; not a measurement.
{"material": "amorphous SiO₂/largely crystalline HfO₂ with an oxide layer of 75% P and 25% In", "family": "dipole layers between amorphous silica and largely crystalline hafnia", "design": {"dopant": "P", "codopant": "In", "share": 25}, "added_cations_1e14_per_cm2": {"In": 1.81, "P": 5.44}, "method": "Learned potentials made this structure. NEP89 quenched the two films, and PET-MAD relaxed them, and then, with every mass set to 25 u, melted the middle of the stack at 5000 K, held it at 3200 K for 4.5 ps, cooled it to 1400 K in 9 ps and then to 100 K, and relaxed it. r²SCAN at 500 eV (PAW, Γ point, dipole correction) then relaxed it for up to 12 steps, towards 0.12 eV/Å. Atoms tagged 0 stayed where the potentials put them, and those tagged 2 moved as one body. The undoped stacks' and crystalline oxides' values were calculated beforehand in the DFT code, with the same PAW files. A threshold shift is the vacuum step of a blank, which is the same stack with a layer of HfO₂, less this stack's. In trials with P alone, no chain of bonds joined the silica to the hafnia in 3 of 16 cells. The shift of such a cell is that of two separate faces with the oxide between them, and not of a bonded gate stack.", "check_against_measurements": "This method missed its check: for six elements, differences between mean shifts were 0.32 V off, where 0.25 was allowed and predicting no change gives 0.44. That supports a large change's direction, and not its size. The other quantities are unchecked. No measured shift was compared for In. No measured shift was compared for P.", "limits": "There is no silicon channel, gate metal or fixed charge, and the layer was put at the interface by hand. The potentials have no explicit long-range electrostatics. PET-MAD's energies favour large dipoles more than r²SCAN's do, so it probably exaggerates differences between layers. The slab's free faces can set its gap. The melt's height is fixed by an assumed volume for each oxide, which the added thickness mostly repeats.", "note": "This is one small glass. Its step scatters from glass to glass by 0.6 to 1.2 V, depending on the layer, so only the mean of many is a prediction. A state's shares are as the DFT code divides it among the atoms, and another division would give other shares.", "zero_of_the_shifts": "The blank only adds HfO₂ to HfO₂, which should shift nothing, yet its vacuum step lies 0.26 ± 0.05 V from that of the stack with no layer, for an unknown cause. So the zero of these shifts is unsure by about that much, and those from the blank were mostly more negative than the measured ones.", "threshold_shift_of_all_cells_V": {"mean": -0.354, "standard_error": 0.098, "cells": 124, "mean_from_the_stack_with_no_layer": -0.081}, "r2SCAN": {"vacuum_step_hafnia_less_silica_eV": -2.096, "slab_gap_eV": 3.966, "highest_filled_state_shares": {"O": 0.95, "Si": 0.03, "Hf": 0.0, "P": 0.0, "In": 0.01}, "lowest_empty_state_shares": {"O": 0.39, "Si": 0.0, "Hf": 0.61, "P": 0.0, "In": 0.0}, "threshold_shift_V": 1.549, "largest_force_left_eV_per_angstrom": 1.539, "dopants": {"In": {"effective_coordination_number": 5.29, "oxygen_bond_angstrom": 2.148, "share_of_its_oxygens_on_Si": 0.36, "share_of_its_oxygens_on_Hf": 0.36}, "P": {"effective_coordination_number": 3.87, "oxygen_bond_angstrom": 1.541, "share_of_its_oxygens_on_Si": 0.09, "share_of_its_oxygens_on_Hf": 0.59}}, "Si_O_Si_bridges": 45, "oxygens_on_one_Si": 6, "O_O_bonds": 0}, "structure_from_the_learned_potentials": {"cell_angstrom": [10.5, 10.5, 30.0], "elements": "O O Si Si O O O O O Si O O O Si Si Si O O Si O Si O O Si O Si O Si O O O O O O O Si Si O Si O Si Si Si O O O Si Si O Si O O O O Si O O Si O O O O O O Si O O O O O Si O Hf O O O O Hf Hf Hf O O O O O Hf O Hf O Hf O O O O Hf Hf O O Hf O O O Hf Hf Hf O O O O Hf O O Hf O O Hf Hf O O O O O O O O Hf O Hf O O O O Hf O O O Hf Hf O Hf O O Hf O O O P P O In P O O O O P O P O In O O O P O O O O O O", "tags": "01011100010100111110101100111011011000000010000101000001101110110101001122121222111121212111222212121112122211222112112212211112111212212221121211111111111111111111111111", "positions_angstrom": [[4.548, 9.423, 6.372], [9.837, 3.424, 9.465], [1.286, 8.733, 8.981], [0.289, 2.162, 9.955], [0.713, 1.277, 15.053], [3.781, 2.464, 11.176], [8.358, 1.677, 8.542], [8.595, 7.397, 7.835], [8.01, 4.345, 7.647], [4.928, 5.582, 10.07], [7.079, 8.586, 5.882], [10.06, 0.953, 10.719], [4.397, 6.359, 8.759], [4.321, 5.8, 7.262], [5.302, 7.281, 13.986], [2.265, 1.582, 14.905], [9.298, 9.115, 9.934], [8.192, 5.253, 12.734], [3.045, 6.124, 12.451], [0.946, 1.65, 8.524], [9.339, 7.595, 9.358], [2.76, 8.645, 8.293], [5.899, 1.476, 9.771], [4.092, 10.206, 13.579], [8.089, 6.135, 5.656], [7.242, 4.876, 6.302], [4.666, 8.724, 13.847], [4.585, 2.471, 9.759], [3.461, 7.406, 17.153], [6.336, 0.711, 5.4], [4.15, 6.195, 13.664], [5.01, 4.031, 9.655], [6.229, 2.314, 7.439], [6.607, 7.178, 12.971], [2.575, 2.354, 13.51], [0.662, 1.818, 6.913], [0.393, 9.435, 6.306], [3.767, 2.085, 8.374], [6.037, 2.273, 5.842], [2.039, 2.406, 6.337], [8.977, 3.139, 8.111], [6.831, 1.205, 8.44], [1.699, 8.978, 11.984], [0.237, 0.528, 6.007], [6.647, 10.227, 7.819], [4.456, 2.57, 5.701], [3.451, 2.866, 6.956], [9.54, 10.026, 11.281], [1.895, 8.942, 5.864], [2.516, 3.054, 12.051], [9.952, 2.892, 6.828], [6.951, 3.549, 5.33], [3.434, 4.455, 7.238], [9.718, 8.455, 5.713], [8.378, 7.651, 6.248], [3.357, 0.318, 14.931], [1.29, 2.764, 11.054], [3.227, 8.516, 6.719], [0.15, 9.357, 12.321], [3.885, 6.196, 11.099], [2.826, 9.986, 12.574], [3.613, 6.975, 6.392], [7.257, 3.447, 16.719], [6.382, 5.848, 10.711], [6.135, 9.835, 6.321], [8.634, 6.843, 10.691], [0.512, 7.299, 9.157], [2.05, 7.427, 12.427], [0.296, 9.447, 7.919], [5.799, 5.492, 6.696], [7.466, 6.37, 11.764], [1.714, 9.324, 10.398], [1.52, 0.12, 23.14], [5.355, 8.874, 22.661], [6.467, 3.595, 21.127], [0.151, 0.124, 24.613], [1.246, 7.104, 21.012], [9.357, 1.869, 24.241], [1.519, 7.12, 23.139], [9.357, 8.868, 24.243], [1.276, 3.63, 21.023], [8.279, 9.312, 15.053], [2.762, 0.035, 18.51], [9.213, 1.813, 18.565], [5.4, 7.123, 24.619], [7.684, 7.078, 18.723], [8.212, 0.119, 24.669], [5.381, 5.208, 20.562], [2.632, 1.87, 22.857], [0.035, 5.417, 20.584], [6.596, 0.261, 21.074], [9.97, 10.092, 16.903], [0.152, 7.122, 24.614], [8.211, 3.62, 24.667], [4.104, 8.868, 24.244], [6.768, 7.12, 23.145], [6.836, 5.207, 19.099], [0.104, 5.376, 22.656], [4.242, 0.953, 17.196], [7.88, 1.87, 22.857], [3.729, 5.6, 19.404], [9.211, 6.945, 20.193], [8.143, 3.662, 18.473], [1.519, 3.62, 23.14], [5.587, 9.083, 20.4], [8.211, 7.119, 24.67], [5.4, 0.122, 24.618], [7.88, 5.371, 22.856], [5.735, 7.684, 18.124], [5.279, 1.944, 20.44], [7.882, 8.869, 22.857], [5.4, 3.622, 24.619], [4.104, 5.369, 24.245], [2.68, 2.104, 16.428], [1.253, 5.303, 18.985], [4.105, 1.868, 24.246], [7.716, 0.411, 19.116], [6.149, 7.119, 20.892], [0.105, 8.874, 22.657], [5.354, 5.374, 22.662], [0.823, 8.384, 18.837], [0.151, 3.621, 24.612], [2.959, 3.621, 24.667], [5.558, 7.214, 15.658], [4.122, 2.411, 18.673], [10.383, 2.03, 20.344], [3.982, 3.538, 20.89], [6.769, 0.119, 23.146], [9.319, 3.793, 20.221], [7.754, 1.584, 15.073], [6.847, 2.248, 19.146], [2.96, 0.119, 24.668], [2.299, 7.063, 18.798], [0.104, 1.875, 22.655], [2.633, 8.87, 22.853], [9.474, 0.126, 20.401], [9.356, 5.37, 24.242], [6.768, 3.62, 23.145], [5.353, 1.875, 22.661], [2.674, 3.702, 19.412], [1.519, 10.239, 20.754], [2.959, 7.12, 24.667], [10.315, 8.729, 20.457], [2.632, 5.37, 22.855], [9.426, 3.28, 13.695], [5.497, 0.129, 18.901], [2.852, 10.078, 19.949], [9.833, 5.169, 16.499], [5.415, 2.111, 15.831], [0.28, 1.598, 17.006], [8.452, 4.326, 13.954], [7.538, 10.379, 17.205], [8.853, 5.281, 15.187], [5.374, 0.566, 13.19], [8.515, 8.083, 17.191], [6.799, 2.661, 15.511], [3.901, 0.267, 20.85], [4.869, 7.981, 16.871], [7.54, 8.902, 19.644], [7.294, 0.079, 13.721], [2.406, 4.645, 12.426], [3.435, 8.592, 19.924], [0.543, 5.974, 16.329], [8.623, 9.488, 16.528], [1.231, 2.229, 18.914], [8.135, 10.149, 11.995], [9.938, 3.676, 16.918], [6.94, 3.806, 14.347], [4.788, 9.464, 16.607], [8.876, 5.595, 17.698]]}, "structure_after_r2SCAN": {"cell_angstrom": [10.5, 10.5, 30.0], "elements": "O O Si Si O O O O O Si O O O Si Si Si O O Si O Si O O Si O Si O Si O O O O O O O Si Si O Si O Si Si Si O O O Si Si O Si O O O O Si O O Si O O O O O O Si O O O O O Si O Hf O O O O Hf Hf Hf O O O O O Hf O Hf O Hf O O O O Hf Hf O O Hf O O O Hf Hf Hf O O O O Hf O O Hf O O Hf Hf O O O O O O O O Hf O Hf O O O O Hf O O O Hf Hf O Hf O O Hf O O O P P O In P O O O O P O P O In O O O P O O O O O O", "tags": "01011100010100111110101100111011011000000010000101000001101110110101001122121222111121212111222212121112122211222112112212211112111212212221121211111111111111111111111111", "positions_angstrom": [[4.548, 9.423, 6.372], [9.819, 3.421, 9.47], [1.286, 8.733, 8.981], [0.305, 2.185, 9.94], [0.595, 0.849, 14.703], [3.804, 2.603, 11.122], [8.358, 1.677, 8.542], [8.595, 7.397, 7.835], [8.01, 4.345, 7.647], [4.836, 5.513, 10.025], [7.079, 8.586, 5.882], [10.208, 0.919, 10.716], [4.397, 6.359, 8.759], [4.321, 5.8, 7.262], [5.495, 7.249, 13.786], [2.128, 1.277, 14.615], [9.326, 9.058, 9.953], [7.851, 4.755, 12.179], [2.991, 5.998, 12.397], [0.946, 1.65, 8.524], [9.356, 7.566, 9.323], [2.76, 8.645, 8.293], [5.902, 1.462, 9.773], [4.264, 10.151, 13.399], [8.089, 6.135, 5.656], [7.242, 4.876, 6.302], [5.001, 8.733, 13.606], [4.633, 2.493, 9.722], [3.456, 7.115, 16.852], [6.336, 0.711, 5.4], [4.325, 6.21, 13.355], [5.203, 4.008, 9.585], [6.229, 2.314, 7.439], [6.937, 7.032, 13.021], [2.482, 2.104, 13.294], [0.662, 1.818, 6.913], [0.393, 9.435, 6.306], [3.767, 2.085, 8.374], [6.037, 2.273, 5.842], [2.039, 2.406, 6.337], [8.977, 3.139, 8.111], [6.831, 1.205, 8.44], [1.73, 8.906, 11.956], [0.237, 0.528, 6.007], [6.647, 10.227, 7.819], [4.456, 2.57, 5.701], [3.451, 2.866, 6.956], [9.61, 10.018, 11.255], [1.895, 8.942, 5.864], [2.507, 3.067, 12.01], [9.952, 2.892, 6.828], [6.951, 3.549, 5.33], [3.434, 4.455, 7.238], [9.718, 8.455, 5.713], [8.378, 7.651, 6.248], [3.383, 0.16, 14.737], [1.302, 2.91, 10.973], [3.227, 8.516, 6.719], [0.192, 9.308, 12.314], [3.506, 5.738, 10.884], [2.973, 9.838, 12.443], [3.613, 6.975, 6.392], [6.71, 3.834, 16.406], [6.125, 6.167, 10.731], [6.135, 9.835, 6.321], [8.632, 6.702, 10.575], [0.512, 7.299, 9.157], [2.045, 7.341, 12.398], [0.296, 9.447, 7.919], [5.799, 5.492, 6.696], [7.453, 6.279, 11.615], [1.716, 9.306, 10.389], [1.485, -0.037, 22.672], [5.319, 8.717, 22.193], [6.455, 3.416, 20.636], [0.116, -0.033, 24.145], [1.235, 6.93, 20.534], [9.322, 1.712, 23.773], [1.484, 6.963, 22.671], [9.322, 8.711, 23.775], [1.214, 3.506, 20.581], [8.44, 9.534, 14.627], [2.652, -0.138, 18.165], [9.113, 1.712, 18.206], [5.365, 6.966, 24.151], [7.727, 6.912, 18.166], [8.176, -0.038, 24.201], [5.392, 5.058, 20.115], [2.596, 1.713, 22.389], [-0.012, 5.259, 20.111], [6.605, 0.098, 20.582], [9.68, 10.012, 16.916], [0.117, 6.966, 24.146], [8.176, 3.463, 24.2], [4.069, 8.712, 23.776], [6.733, 6.963, 22.677], [6.881, 5.117, 18.704], [0.069, 5.219, 22.188], [4.083, 0.721, 16.841], [7.844, 1.713, 22.389], [3.697, 5.436, 19.051], [9.216, 6.771, 19.62], [8.021, 3.497, 17.958], [1.484, 3.463, 22.672], [5.606, 8.886, 19.933], [8.176, 6.962, 24.202], [5.365, -0.035, 24.15], [7.845, 5.214, 22.388], [5.688, 7.571, 17.888], [5.238, 1.772, 19.973], [7.847, 8.712, 22.389], [5.365, 3.465, 24.151], [4.068, 5.212, 23.777], [2.384, 1.84, 16.159], [1.2, 5.154, 18.49], [4.069, 1.712, 23.778], [7.694, 0.228, 18.608], [6.146, 6.96, 20.509], [0.07, 8.717, 22.189], [5.318, 5.218, 22.194], [0.801, 8.234, 18.393], [0.116, 3.464, 24.144], [2.924, 3.464, 24.2], [5.607, 7.086, 15.462], [3.999, 2.213, 18.288], [10.27, 1.932, 19.935], [3.956, 3.376, 20.471], [6.734, -0.038, 22.678], [9.23, 3.719, 19.706], [7.493, 1.741, 15.332], [6.731, 2.069, 18.565], [2.924, -0.037, 24.2], [2.256, 6.9, 18.505], [0.069, 1.718, 22.187], [2.598, 8.713, 22.385], [9.449, -0.001, 19.965], [9.321, 5.213, 23.774], [6.733, 3.463, 22.677], [5.318, 1.718, 22.193], [2.642, 3.547, 19.006], [1.479, 10.027, 20.378], [2.923, 6.963, 24.199], [10.239, 8.613, 19.974], [2.596, 5.213, 22.387], [8.634, 2.493, 13.011], [5.414, -0.049, 18.495], [2.82, 9.919, 19.597], [9.662, 4.766, 15.843], [5.06, 2.139, 15.641], [0.228, 1.398, 16.672], [8.007, 3.805, 13.385], [7.247, 10.063, 16.764], [8.695, 4.734, 14.505], [5.446, 0.671, 13.114], [8.423, 7.888, 16.539], [6.396, 2.77, 15.393], [3.846, 0.154, 20.467], [4.81, 7.788, 16.614], [7.633, 8.714, 19.172], [7.524, 0.589, 13.514], [2.361, 4.539, 12.719], [3.434, 8.452, 19.564], [0.437, 5.384, 15.524], [8.492, 9.382, 16.129], [1.135, 2.094, 18.541], [8.149, 10.202, 11.831], [9.612, 3.305, 16.381], [6.483, 3.562, 13.962], [4.601, 9.241, 16.338], [8.812, 5.402, 17.018]]}, "run_times": ["melt and quench of 2 cells with the learned potential PET-MAD, 64 runs (170 atoms): 2,141 to 4,055 s each on 4 vCPUs (AMD EPYC, Intel Xeon).", "r²SCAN relaxation, 128 runs (170 atoms): 120 to 1,456 s each on 16 vCPUs (AMD EPYC, Intel Xeon).", "HSE06 single point, 4 runs (170 atoms): 403 to 1,291 s each on 16 vCPUs (AMD EPYC, Intel Xeon)."]}